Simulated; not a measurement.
{"formula": "RuGa3", "space_group": "P4_2/mnm", "property": "point defect", "of": {"defect": "Si on Ga's site", "site": ["Ga", "8j", 0.3455, 0.3455, 0.2655]}, "method": {"name": "HSE06 supercell at one k-point, with the atoms held where r²SCAN left them after a search in PBEsol, and corrected for its size", "program": "VASP 6.6.1, with our DFT code for the band gap and the permittivities, and pydefect 0.10.1 for the correction", "known_error": "Twenty donors' levels were 0.13 eV from measured ones on average, but the eight deeper than 0.1 eV were 0.3 off and the worst 1.2."}, "notes": ["Charges from +1 to −1 were calculated, in a supercell of 64 atoms whose images lie 11.3 Å apart. There, at one mean-value k-point, away from Γ, VASP relaxed twelve defect structures with PBEsol, and then, with r²SCAN, the best at each charge that the defect held. A relaxation stops, often at its first step in the second functional, once it is predicted to gain under 4 meV more in the first or 8 meV in the second, and that gain is counted. One that runs out of steps may have up to 50 meV left. The size correction (after Kumagai and Oba) uses a static permittivity of 31 to 40 by axis. Of two sites it is on the one that is lowest at a charge of +1, by 0.17 eV in PBEsol. Its other charges were started only there, and on another site its levels may differ.", "Only the nearest neighbours are listed, so longer bonds may be left out.", "A shallow level's depth isn't the hybrid's own, since the model takes its mass and permittivity from the study in r²SCAN.", "The remaining notes are on the crystal's structure and ground state.", "In an intermetallic compound, boride, carbide or silicide of a transition metal, the gap in r²SCAN can be too wide as well as too narrow."], "caution": "Some of these results are doubtful; see the notes after them.", "structure": {"cell": {"a": 6.461, "c": 6.727}, "sites": [["Ru", "4f", 0.1598, 0.1598, 0], ["Ga", "4c", 0, 0.5, 0], ["Ga", "8j", 0.3455, 0.3455, 0.2655]], "relaxed_in": "r²SCAN", "starting_structure": "a measured one from the Crystallography Open Database"}, "values": {"host_band_gap_eV": 0.8, "stable_charges": [1, 0], "further_charges_may_be_stable": true, "transition_levels": [{"charges": "+1/0", "above_valence_band_eV": 0.8, "below_conduction_band_eV": 0.0, "kind": "shallow donor"}]}, "ground_state": {"method": "r²SCAN", "program": "our DFT code", "energy_above_hull_meV_per_atom": 0, "magnetic_order": "none"}, "notes_on_the_results": {"notes": ["VASP then ran HSE06 on four of the defect's structures and on the perfect cell, with the atoms held. Those are the states that were stable in r²SCAN or might become so, and the hybrid hasn't tested any other charge. The valence-band top is the perfect cell's highest level, moved by r²SCAN's step from its k-point to the true top, and the gap of 0.8 eV is HSE06's by our DFT code.", "As the Fermi level rises through the gap, the defect's charge goes from +1 to 0. (+1/0) is shallow: no deeper state of its electron was found, and a hydrogen-like model with a calculated band mass of 0.72 free-electron masses binds it by under 0.01 eV. No negative state was found to be stable in the gap (though the crossing (+1/−1) lies only 0.06 eV inside the conduction band).", "Counting from the valence-band top, the study from r²SCAN's energies, in the same gap, has (+1/0) shallow, under 0.01 eV from the conduction-band bottom by a hydrogen-like model.", "At a charge of +1, it has 3 Ru at 2.37 to 2.46 Å and 3 Ga at 2.79 to 2.90 Å, where Ga had 3 Ru at 2.46 to 2.57 Å and 3 Ga at 2.82 to 2.91 Å.", "This method can miss carriers that trap themselves on low-spin Co in its oxides, so it may miss one on Ru here, and a shallow level may in truth be deep. At a charge of −1 the extra electrons spread widely from each of the search's usual starting structures that settled in PBEsol, whose conduction band lies too low. A DX centre isn't ruled out."]}, "run_times": {"this_property": ["Our DFT code, r²SCAN single point (16 atoms, 36 k-points): 17 s on 4 vCPUs (Intel Xeon).", "Our DFT code, HSE06 single point with band energies (16 atoms, 54 k-points, bands at 5 k-points): 3.5 min on 16 vCPUs (Intel Xeon).", "Our DFT code, r²SCAN single point with band energies (16 atoms, 5×5×5 k-mesh, bands at 4 k-points): 21 s on 4 vCPUs (Intel Xeon Platinum 8259CL).", "Our DFT code, r²SCAN DFPT Γ-point phonons, permittivity and Born charges with their ground state (16 atoms, 5×5×5 k-mesh, further k-points of its own for the field's response): 2.9 min on 16 vCPUs (AMD EPYC).", "pydefect, finite-size charge corrections, 13 runs: 2 to 3 s each on 4 vCPUs, summing to 34 s.", "Its runs, timed or not, include those on the perfect crystal, and the semilocal search for the defect's structures."]}}